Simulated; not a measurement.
{"formula": "Tl2SnS2", "space_group": "P2_1/c", "property": "electric field gradients and quadrupole couplings", "method": {"name": "r²SCAN+rVV10", "program": "dft", "known_error": "In our tests on 74 crystals, 83 quadrupole couplings of various elements lay typically 10% from the measured ones, and within 25% four times in five, though small ones can be far off."}, "notes": ["The gradients are for atoms at rest. Vzz is the tensor's principal value of largest size. A coupling is the size of eQVzz/h, for the isotope's tabulated quadrupole moment Q (Stone, IAEA, INDC(NDS)-0833, 2021). A site's number counts its element's sites in the structure's order.", "Spin–orbit coupling is left out, which can move the gradients at and beside Tl and Sn. In our tests it moved some heavy elements' by next to nothing, and Bi's in Bi₂Se₃ by over half.", "We haven't compared a gradient at Tl1 and Tl2 with measurement, so the known error doesn't cover it.", "The remaining notes are on the crystal's structure and ground state.", "Without spin–orbit coupling, a narrow gap in r²SCAN+rVV10 of a compound of Sb, Te, Hg or Tl can be too wide as well as too narrow."], "values": {"sites": {"Tl1": {"Vzz_1e21_V_per_m2": 10.8, "asymmetry": 0.46}, "Tl2": {"Vzz_1e21_V_per_m2": -9.76, "asymmetry": 0.69}, "Sn": {"Vzz_1e21_V_per_m2": -15.3, "asymmetry": 0.08}, "S1": {"Vzz_1e21_V_per_m2": 5.1, "asymmetry": 0.47, "Vzz_axis": "along its bonds to Sn and Tl", "isotope": "33S", "quadrupole_coupling_size_MHz": 8.55, "highest_NQR_line_MHz": 4.43}, "S2": {"Vzz_1e21_V_per_m2": -6.07, "asymmetry": 0.55, "Vzz_axis": "at 84° to its shortest bond (to Sn)", "isotope": "33S", "quadrupole_coupling_size_MHz": 10.2, "highest_NQR_line_MHz": 5.35}}}, "structure": {"cell": {"a": 10.498, "b": 7.45, "c": 7.58, "beta": 110.71}, "sites": [["Tl", "4e", 0.0427, 0.2243, 0.0903], ["Tl", "4e", 0.3082, 0.5678, 0.9485], ["Sn", "4e", 0.336, 0.099, 0.9891], ["S", "4e", 0.1581, 0.5983, 0.226], ["S", "4e", 0.4918, 0.6544, 0.6767]], "relaxed_in": "r²SCAN+rVV10", "starting_structure": "a calculated one from the Alexandria database"}, "ground_state": {"method": "r²SCAN+rVV10", "program": "dft", "energy_above_hull_meV_per_atom": 28, "magnetic_order": "none"}, "notes_on_the_results": {"notes": ["By Löwdin's projections, S1's p orbital along the axis of Vzz holds 1.44 electrons, and the two across it 1.59 each on average; S2's p orbital along the axis of Vzz holds 1.64 electrons, and the two across it 1.48 each on average. These counts move charge from anions to cations, so they compare only between sites with like neighbours, and to about 0.03 electron. In our tests an imbalance of under 0.2 electron followed the gradient poorly."]}, "run_times": {"this_property": ["r²SCAN+rVV10 single point with electric field gradients (20 atoms, 72 k-points): 8 s on 16 vCPUs (AMD EPYC).", "r²SCAN+rVV10 single point (20 atoms, 72 k-points): 12 s on 16 vCPUs (AMD EPYC).", "Together these used 5.3 vCPU-minutes."]}}